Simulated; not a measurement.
{"formula": "YMnF7", "space_group": "P2_1/c", "property": "electronic permittivity and Born charges", "method": {"name": "HSE06 perturbation theory, with the ions held, on the structure from r²SCAN+U (U = 1.7 eV on Mn), in its magnetic order", "program": "dft", "known_error": "In our tests of HSE06 on 15 magnetic insulators, beside four in which it gave no value or didn't finish, the electronic permittivity was typically 6% from the measured one, and no crystal's mean error was much over 10%, except in two compounds of Eu, whose values were 20 and 51% too high."}, "notes": ["The indices and the reflectance, at normal incidence, hold well below the gap and above the vibrations, and the polarisability is by Clausius and Mossotti's relation. A single permittivity is a mean over directions, and the single index and the reflectance follow from the mean electronic permittivity. The principal indices are listed lowest first, and the birefringence is their spread.", "Tensors have x along a and y in the plane of a and b, and a Born tensor is that of the atom at its site's listed position, with a row for each direction of the field. An element's sites are numbered in the structure's order.", "The structure's stability wasn't tested in HSE06.", "The remaining notes are on the crystal's structure and ground state.", "In our tests on five chlorides and bromides, the gap in r²SCAN with a U was up to 1.5 eV too narrow. We have tested no fluoride, whose gap may be several eV too narrow.", "r²SCAN+U can choose the wrong magnetic order, or give one to a crystal that really has none."], "caution": "The crystal's structure or ground state is in some doubt; see the notes after the results.", "values": {"electronic_permittivity": 2.51, "refractive_index": 1.58, "principal_refractive_indices": [1.58, 1.583, 1.591], "birefringence": 0.01, "reflectance_below_the_gap": 0.051, "electronic_polarisability_Å3_per_formula_unit": 9.38, "electronic_permittivity_tensor": [[2.52, 0, 0.01], [0, 2.5, 0], [0.01, 0, 2.51]], "born_charges_e": [{"site": "Y", "mean": 4.26, "tensor": [[4.3, 0.14, 0.12], [-0.07, 4.18, 0.02], [-0.01, 0, 4.3]]}, {"site": "Mn", "mean": 3.96, "tensor": [[3.96, -0.07, -0.01], [0.06, 3.93, -0.14], [0.07, 0.13, 3.99]]}, {"site": "F1", "mean": -1.22, "tensor": [[-1.47, 0.57, -0.06], [0.62, -1.36, 0.04], [-0.02, 0.01, -0.82]]}, {"site": "F2", "mean": -1.07, "tensor": [[-1.43, -0.01, -0.83], [0.05, -0.48, 0.05], [-0.73, 0, -1.29]]}, {"site": "F3", "mean": -1.24, "tensor": [[-1.0, -0.63, 0.58], [-0.62, -1.37, 0.77], [0.63, 0.82, -1.35]]}, {"site": "F4", "mean": -1.17, "tensor": [[-0.86, 0.54, 0.41], [0.6, -1.56, -0.8], [0.43, -0.75, -1.08]]}, {"site": "F5", "mean": -1.14, "tensor": [[-0.61, -0.36, 0.29], [-0.33, -1.55, 0.9], [0.22, 0.79, -1.27]]}, {"site": "F6", "mean": -1.12, "tensor": [[-0.71, 0.39, 0.44], [0.34, -1.26, -0.8], [0.37, -0.79, -1.39]]}, {"site": "F7", "mean": -1.26, "tensor": [[-2.18, -0.04, -0.93], [-0.06, -0.52, -0.04], [-0.96, -0.02, -1.09]]}]}, "structure": {"cell": {"a": 8.622, "b": 5.317, "c": 11.582, "beta": 117.95}, "sites": [["Y", "4e", 0.1889, 0.238, 0.2637], ["Mn", "4e", 0.2744, 0.7417, 0.043], ["F", "4e", 0.0351, 0.6061, 0.7261], ["F", "4e", 0.0385, 0.7402, 0.953], ["F", "4e", 0.2603, 0.5551, 0.1693], ["F", "4e", 0.2729, 0.0224, 0.1302], ["F", "4e", 0.2808, 0.0458, 0.4608], ["F", "4e", 0.2924, 0.5695, 0.4207], ["F", "4e", 0.4887, 0.2291, 0.3633]], "relaxed_in": "r²SCAN+U (U = 1.7 eV on Mn)", "starting_structure": "a guess, made by putting other elements into another crystal's structure, and relaxing or resizing it with learned potentials"}, "ground_state": {"method": "r²SCAN+U", "program": "dft", "energy_above_hull_meV_per_atom": 0, "magnetic_order": "antiferromagnetic", "kind_of_order_is_decided_in_this_method": false}, "notes_on_the_results": {"notes": ["The remaining notes are on the crystal's structure and ground state.", "The magnetic order is undecided, since the lowest states are too close to rank with confidence.", "The gap depends on the order: in r²SCAN+U and on the same k-points, another state, with a net moment of 1.5 μB per formula unit, has a gap that is 0.09 eV narrower."]}, "run_times": {"this_property": ["HSE06 single point (36 atoms, 9 k-points, spin-polarised): 1.9 min on 16 vCPUs (Intel Xeon).", "HSE06 DFPT permittivity and Born charges with their ground state (36 atoms, 9 k-points, further k-points of its own for the field's response, spin-polarised): 10 min on 32 vCPUs (Intel Xeon).", "Together these used 6.0 vCPU-hours."]}}